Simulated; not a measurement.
{"formula": "Sr3Ti2VO9", "space_group": "C2/m", "property": "band gap and magnetic moments under pressure", "method": {"name": "r²SCAN+U (U = 1.4 eV on Ti and 1 eV on V), from cells of slightly less and more volume with the shape and atoms relaxed, at 0 K", "program": "dft", "known_error": "In our tests of r²SCAN on nine mostly stiff crystals without moments, the gap's dE/d ln V was on average 1.0 eV from the measured one and its dE/dP 7 meV per GPa, though a soft crystal's error per GPa can be many times that, and those tests say nothing of a magnet's slopes."}, "notes": ["The remaining notes are on the crystal's structure and ground state.", "r²SCAN+U can choose the wrong magnetic order, or give one to a crystal that really has none.", "A U can give moments to a compound with one d electron that really has none, as it does the metal SrVO₃, and VO₂, whose ions really pair.", "With a U, an order of the d orbitals can distort a crystal far more than it really does."], "structure": {"cell": {"a": 9.503, "b": 5.532, "c": 6.745, "beta": 90.78}, "sites": [["Sr", "2a", 0, 0, 0], ["Sr", "4i", 0.3334, 0, 0.334], ["Ti", "4i", 0.3347, 0, 0.8319], ["V", "2c", 0, 0, 0.5], ["O", "2b", 0, 0.5, 0], ["O", "4e", 0.25, 0.25, 0], ["O", "4i", 0.1558, 0, 0.6672], ["O", "8j", 0.089, 0.2518, 0.3361]], "relaxed_in": "r²SCAN+U (U = 1.4 eV on Ti and 1 eV on V)", "starting_structure": "a calculated one from the Alexandria database"}, "values": {"gap_slope_with_pressure_meV_per_GPa": -19.0, "gap_slope_with_log_volume_eV": 3.46, "least_direct_gap_slope_with_log_volume_eV": 3.42, "log_moment_slope_with_log_volume": 0.72, "hydrostatic_bulk_modulus_GPa": 182}, "ground_state": {"method": "r²SCAN+U", "program": "dft", "energy_above_hull_meV_per_atom": 3, "band_gap_eV": 0.77, "magnetic_order": "antiferromagnetic"}, "notes_on_the_results": {"notes": ["With 2% less and more volume (steps of 0.02 in ln V), and the shape and atoms relaxed, in the same magnetic order, the pressure changes by +3.82 and −3.46 GPa, which is a bulk modulus of 182 GPa. Each 1% of volume changes a by 0.33%, b by 0.34% and c by 0.33%, and the angles too.", "The r²SCAN+U gap changes by −66 meV when squeezed and by +72 meV when stretched, so dE/d ln V is 3.46 eV and dE/dP is −19.0 meV per GPa.", "The least direct gap changes by −65 meV when squeezed and by +71 meV when stretched, so its dE/d ln V is 3.42 eV and its dE/dP is −18.8 meV per GPa.", "The integral of the spin density's size, which is 0.08 μB per atom, changes by −1.39% when squeezed and by +1.50% when stretched, so d ln m/d ln V is 0.72.", "The remaining notes are on the crystal's structure and ground state.", "The crystal's relaxation began in space group P-3m1 with 15 atoms in the primitive cell, and didn't keep that symmetry."]}, "run_times": {"this_property": ["r²SCAN+U relaxation in a fixed cell, 9 runs (30 atoms, 120 k-points, spin-polarised): from 66 s (4 steps) to 2.9 min (6 steps) on 16 vCPUs (AMD EPYC), summing to 18 min.", "r²SCAN+U single point with band energies, 3 runs (30 atoms, 120 k-points, bands at 36 k-points, spin-polarised): 43 to 48 s each on 16 vCPUs (AMD EPYC), summing to 2.3 min.", "Together these used 5.4 vCPU-hours."]}}